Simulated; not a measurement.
{"formula": "Hf3ZrSi4", "space_group": "Pm", "property": "relaxed structure and formation energy", "method": {"name": "r²SCAN", "program": "dft", "known_error": "On alloys and other crystals with few anions or none in our tests, it missed measured formation enthalpies by 0.05 eV per atom and volumes by 1.5% on average. Its competing phases and elements may have used any of our builds. Put on one zero, their energies agreed within 0.13 meV per atom in nine of ten, but about one magnetic run in fifty ended in another state."}, "notes": ["A learned potential took the relaxation's first steps, and DFT finished it. No distortion of lower symmetry was looked for, except any that an order of spins or orbitals brings, so the crystal may be unstable against one.", "The values with spin–orbit coupling rest on a further run, with no atom moved. All the others leave it out.", "The hull is built from a list of measured and predicted phases of these elements, in the same method. Most of those were relaxed by a learned potential and then loosely by DFT, which in a few left the potential's cell as it was.", "In our tests the cohesive energies of 22 transition metals missed by 0.4 eV per atom on average, and a compound carries its elements' errors in proportion.", "The states at the Fermi level are averaged over about 0.1 eV.", "A label such as Hf1 counts that element's sites, in the structure's order.", "The formation energy is relative to hcp Hf, ω-Zr (lower in r²SCAN than its usual form) and diamond Si.", "Our list of phases has no other structure of this formula, so none was compared."], "values": {"formation_energy_eV_per_atom": -0.887, "energy_above_hull_meV_per_atom": 1, "cohesive_energy_eV_per_atom": 6.32, "band_gap_eV": 0.0, "states_at_fermi_level_per_eV_per_atom": 0.2, "unenhanced_sommerfeld_coefficient_mJ_per_K2_per_mol_of_atoms": 0.47, "density_g_per_cm3": 8.97, "volume_Å3_per_atom": 17.11, "magnetic_order": "none", "formation_energy_with_spin_orbit_eV_per_atom": -0.889, "band_gap_with_spin_orbit_eV": 0.0, "states_at_fermi_level_with_spin_orbit_per_eV_per_atom": 0.18, "dimensions_of_bonding": 3, "is_polar": true, "nearest_neighbours_Å": {"Si–Si": 2.46, "Hf–Si": 2.7, "Zr–Si": 2.72}, "neighbours": {"Hf1": "7 Si at 2.70 to 2.88 Å, 2 Zr at 3.35 Å and 8 Hf at 3.39 to 3.78 Å", "Hf2": "7 Si at 2.71 to 2.90 Å, 6 Hf at 3.34 to 3.78 Å and 4 Zr (2 at 3.39 and 2 at 3.40 Å)", "Hf3": "7 Si at 2.70 to 2.88 Å and 6 Hf (2 at 3.34, 2 at 3.39 and 2 at 3.40 Å)", "Zr": "7 Si (5 at 2.72, 1 at 2.85 and 1 at 2.90 Å) and 6 Hf (2 at 3.35, 2 at 3.39 and 2 at 3.40 Å)", "Si1, Si2 and Si4": "2 Si at 2.46 Å, 5 Hf at 2.70 to 2.90 Å and 2 Zr at 2.72 to 2.85 Å", "Si3": "2 Si at 2.46 Å, 6 Hf (2 at 2.70, 3 at 2.71 and 1 at 2.85 Å) and 1 Zr at 2.90 Å"}, "shortest_distances_of_other_pairs_Å": {"Zr–Zr": 3.78}, "lowest_mixture_of_other_formulas": [{"formula": "HfSi", "space_group": "Pnma", "share_of_atoms": 0.75, "formation_energy_eV_per_atom": -0.857, "structure_is_from": "the Materials Project"}, {"formula": "ZrSi", "space_group": "Cmcm", "share_of_atoms": 0.25, "formation_energy_eV_per_atom": -0.98, "structure_is_from": "the Materials Project"}], "energy_above_that_mixture_meV_per_atom": 1}, "structure": {"cell": {"a": 5.249, "b": 3.778, "c": 6.902, "beta": 90.12}, "sites": [["Hf", "1a", 0, 0, 0], ["Hf", "1a", 0.2487, 0, 0.4987], ["Hf", "1b", 0.4992, 0.5, 0.1485], ["Zr", "1b", 0.748, 0.5, 0.6481], ["Si", "1a", 0.5118, 0, 0.8684], ["Si", "1a", 0.7352, 0, 0.365], ["Si", "1b", 0.0135, 0.5, 0.28], ["Si", "1b", 0.2353, 0.5, 0.7816]], "relaxed_in": "r²SCAN", "before_relaxation": {"source": "a calculated one from the Open Quantum Materials Database", "space_group": "Pm", "cell": {"a": 5.265, "b": 3.79, "c": 6.927, "beta": 90.09}, "sites": [["Hf", "1a", 0, 0, 0], ["Hf", "1a", 0.2487, 0, 0.4987], ["Hf", "1b", 0.4992, 0.5, 0.1482], ["Zr", "1b", 0.748, 0.5, 0.6478], ["Si", "1a", 0.5127, 0, 0.868], ["Si", "1a", 0.7343, 0, 0.365], ["Si", "1b", 0.0144, 0.5, 0.2801], ["Si", "1b", 0.2344, 0.5, 0.7814]]}}, "notes_on_the_results": {"notes": ["The relaxed crystal is itself among the listed phases, one from OQMD.", "No lower state came from starting with parallel spins.", "It has no gap, as the valence and conduction bands overlap, by at least 0.61 eV.", "With spin–orbit coupling it has no gap, as the valence and conduction bands overlap by at least 0.49 eV. Without it there is none, as they overlap by at least 0.61 eV. The two overlaps come from different k-points, so a change in them needn't all be the coupling's."]}, "run_times": {"relaxation_and_ground_state": ["The learned potential PET-MAD, first guess at the structure, which DFT may not use (8 atoms): 15 s on 4 vCPUs (AMD EPYC).", "r²SCAN single point, 4 runs (8 atoms): from 12 s (240 k-points, light settings) to 24 s (240 k-points, spin-polarised, light settings) on 4 vCPUs (AMD EPYC), summing to 76 s.", "r²SCAN single point (8 atoms, 630 k-points): 12 s on 16 vCPUs (AMD EPYC).", "r²SCAN relaxation, 2 runs (8 atoms): 15 s (280 k-points, 6 steps) and 22 s (630 k-points, 4 steps) on 16 vCPUs (AMD EPYC).", "r²SCAN single point with band energies, 2 runs (8 atoms, 320 k-points): 17 s (bands at 434 k-points) and 35 s (bands at 1,500 k-points) on 16 vCPUs (AMD EPYC).", "r²SCAN single point with band energies, 2 runs (8 atoms, 320 k-points): 22 s (bands at 25 k-points) and 26 s (bands at 50 k-points) on 4 vCPUs (AMD EPYC).", "r²SCAN single point with density of states (8 atoms, 144 k-points, 1,152-point k-mesh for the density of states): 14 s on 16 vCPUs (AMD EPYC).", "r²SCAN+SOC single point with density of states (8 atoms, 144 k-points, 1,152-point k-mesh for the density of states): 42 s on 16 vCPUs (AMD EPYC).", "r²SCAN+SOC single point with band energies (8 atoms, 144 k-points, bands at 16 k-points): 17 s on 16 vCPUs (AMD EPYC).", "Together these used 56 vCPU-minutes."]}}